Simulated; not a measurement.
{"formula": "CrRhGeO6", "space_group": "P4_2nm", "property": "electric field gradients and quadrupole couplings", "method": {"name": "r²SCAN+U (U = 1 eV on Cr)", "program": "dft", "known_error": "In our tests on 74 crystals, none a known magnet or with a U, 83 quadrupole couplings lay typically 10% from the measured ones, but small ones can be far off, and in four salts with nearly degenerate d orbitals Fe's Mössbauer splittings were mostly 1.6 to 3 times too large."}, "notes": ["The gradients are for atoms at rest. Vzz is the tensor's principal value of largest size. A coupling is the size of eQVzz/h, for the isotope's tabulated quadrupole moment Q (Stone, IAEA, INDC(NDS)-0833, 2021). A site's number counts its element's sites in the structure's order.", "The gradients are those of the magnetic state, whose order, uneven filling of the orbitals or slight distortion can give a site a gradient or an asymmetry that the structure's symmetry forbids. Where it makes a site's atoms differ, the largest is given. An NQR line leaves out the hyperfine field of that order, which would split it.", "The remaining notes are on the crystal's structure and ground state.", "r²SCAN+U can choose the wrong magnetic order, or give one to a crystal that really has none."], "caution": "Some of these results are doubtful; see the notes after them.", "values": {"sites": {"Cr": {"Vzz_1e21_V_per_m2": -4.8, "asymmetry": 0.18, "isotope": "53Cr", "quadrupole_coupling_size_MHz": 17.4, "highest_NQR_line_MHz": 8.76}, "Rh": {"Vzz_1e21_V_per_m2": 8.79, "asymmetry": 0.84}, "Ge": {"Vzz_1e21_V_per_m2": 3.0, "asymmetry": 0.13, "isotope": "73Ge", "quadrupole_coupling_size_MHz": 14.2, "highest_NQR_line_MHz": 2.36}, "O1": {"Vzz_1e21_V_per_m2": -7.87, "asymmetry": 0.85, "Vzz_axis": "at right angles to c", "isotope": "17O", "quadrupole_coupling_size_MHz": 4.87, "highest_NQR_line_MHz": 1.32}, "O2": {"Vzz_1e21_V_per_m2": -7.12, "asymmetry": 0.39, "Vzz_axis": "at right angles to c", "isotope": "17O", "quadrupole_coupling_size_MHz": 4.41, "highest_NQR_line_MHz": 1.28}, "O3": {"Vzz_1e21_V_per_m2": -8.69, "asymmetry": 0.8, "Vzz_axis": "at right angles to c", "isotope": "17O", "quadrupole_coupling_size_MHz": 5.38, "highest_NQR_line_MHz": 1.47}}}, "structure": {"cell": {"a": 4.442, "c": 8.922}, "sites": [["Cr", "2a", 0, 0, 0], ["Rh", "2a", 0, 0, 0.334], ["Ge", "2a", 0, 0, 0.6676], ["O", "4c", 0.1909, 0.1909, 0.8315], ["O", "4c", 0.1959, 0.1959, 0.5052], ["O", "4c", 0.2003, 0.2003, 0.1627]], "relaxed_in": "r²SCAN+U (U = 1 eV on Cr)", "starting_structure": "a calculated one from the Alexandria database"}, "ground_state": {"method": "r²SCAN+U", "program": "dft", "energy_above_hull_meV_per_atom": 31, "magnetic_order": "ferrimagnetic"}, "notes_on_the_results": {"notes": ["By Löwdin's projections, O1's p orbital along the axis of Vzz holds 1.75 electrons, and the two across it 1.59 each on average; O2's p orbital along the axis of Vzz holds 1.73 electrons, and the two across it 1.59 each on average; O3's p orbital along the axis of Vzz holds 1.77 electrons, and the two across it 1.59 each on average. These counts move charge from anions to cations, so they compare only between sites with like neighbours, and to about 0.03 electron. In our tests an imbalance of under 0.2 electron followed the gradient poorly.", "At Cr, Rh and Ge, a coarser mesh of k-points may change the gradient by up to a quarter, or by 0.04 × 10²¹ V/m² where it is small.", "Where the asymmetry is near 1, Vzz's sign and axis say little.", "The remaining notes are on the crystal's structure and ground state.", "The electrons with a U may settle in several states, and this is the lowest that a search found in this cell.", "The crystal comes out as a metal with its U, which suits insulators: a U favours moments, and an order of charges or orbitals that would open a gap can be missed.", "The ground state leaves out spin–orbit coupling, which is strong on Rh, and can change or remove the moments, and with them the order and any gap."]}, "run_times": {"this_property": ["r²SCAN+U single point with electric field gradients, 2 runs (18 atoms, spin-polarised): 56 s (486 k-points) and 57 s (980 k-points) on 16 vCPUs (AMD EPYC).", "r²SCAN+U single point (18 atoms, 486 k-points, spin-polarised): 46 s on 16 vCPUs (AMD EPYC).", "Together these used 42 vCPU-minutes."]}}